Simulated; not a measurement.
{"formula": "Mg3Al2Si3O12", "space_group": "Ia-3d", "property": "the elastic constants, and the bulk, shear and Young's moduli", "method": {"name": "small strains, starting from the crystal as relaxed in BEEF-vdW", "program": "VASP 6.6.1", "run_in": "BEEF-vdW", "as_run": ["VASP strained the relaxed crystal, in BEEF-vdW."], "in_general": "The cell is strained slightly along each independent direction, its atoms are relaxed, and the elastic constants are read from the stresses, in the ground state's own method and magnetic order. The moduli are Hill's means for a dense polycrystal at 0 K. They say how a perfect crystal gives at first, and nothing of when it yields or breaks. Our DFT code, VASP or ABINIT gives the forces and stresses, and our own scripts fit the constants to them. Outside our DFT code they also relax the atoms, and they correct VASP's stress for its cutoff."}, "notes": ["VASP strained the relaxed crystal, in BEEF-vdW."], "values": {"bulk_modulus_in_GPa": 160, "shear_modulus_in_GPa": 89, "Young's_modulus_in_GPa": 225}, "structure": {"cell": {"a": 11.577}, "sites": [["Mg", "24c", 0.125, 0, 0.25], ["Al", "16a", 0, 0, 0], ["Si", "24d", 0.375, 0, 0.25], ["O", "96h", 0.033, 0.55, 0.3465]], "relaxed_in": "BEEF-vdW", "starting_structure": "a measured one from the Crystallography Open Database"}, "notes_on_the_results": {"notes": ["Elastic constants in GPa (atoms relaxed under strains of about 1%): C₁₁ = 277, C₁₂ = 101, C₄₄ = 89.9.", "A polycrystal, by Hill's mean: bulk modulus 160 GPa, shear modulus 89.1 GPa, Young's modulus 225 GPa, Poisson's ratio 0.27."]}, "run_times": {"this_calculation": ["The learned potential PET-OMat, finite-difference Hessian to precondition DFT's relaxation, 3 runs (80 atoms): 12 to 38 s each on 4 vCPUs (AMD EPYC), summing to 86 s.", "VASP, BEEF-vdW relaxation in a fixed cell for the elastic constants, 3 runs (80 atoms, 3×3×3 k-mesh): from 6.1 min (2 steps) to 62 min (7 steps) on 32 vCPUs, summing to 99 min.", "Together these used 53 vCPU-hours."]}}